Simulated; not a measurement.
{"material": "Ir(111) on Ti-ended Ti₅Si₃(10−11) (Mn₅Si₃ structure)", "family": "metal films on ceramics with which they would react", "design": {"metal": "Ir(111)", "substrate": "Ti5Si3(10-11):Ti"}, "interface": "Ir(111) on Ti-ended Ti₅Si₃(10−11) (Mn₅Si₃ structure)", "metal_structure": "fcc", "model": "A clean film on a clean face, at 0 K. It is strained to a common cell with at least six of its atoms to a layer, and never to a smaller one or a multiple of that, even where the two lattices match, so it usually meets the face at many different sites. The work of adhesion is the work to part them, or twice the metal's surface energy if that is less. The contact angle follows from it by the Young–Dupré equation.", "method": "r²SCAN+rVV10 with PAW at 450 eV, in the DFT code. The learned potential PET-MAD searched for the face's reconstruction and the film's placing, and DFT relaxed the lowest that it found, with the ceramic's lower half held and the film's outer layers rigid. There is no dipole correction. Each material's crystal and surface energy, and an insulator's band edges, were calculated once beforehand, and aren't among this design's timed runs.", "check_against_measurements": {"summary": "This method failed its check. On 45 pairs that would react, changes in the work of adhesion were 1.3 J/m² from those of liquid drops, mostly read at second hand, where 0.45 was allowed and predicting none gives 0.94. Under half of the large changes had the right sign. The drops' works were divided by 0.78, for temperature. A real drop lies on the products of its reaction, while this film lies on the unreacted crystal. The angle was not scored, and the height and any barrier are unchecked.", "properties": {}}, "warnings": ["This face's ending names its highest atoms, or an ionic crystal's highest cation, which needn't make up its whole outer plane."], "work_of_adhesion_J_per_m2": 5.08, "work_to_part_J_per_m2": 5.08, "work_to_part_before_sides_relax_J_per_m2": 6.54, "work_to_part_by_PET_MAD_J_per_m2": 4.58, "given_back_as_sides_relax_J_per_m2": {"film": 1.28, "ceramic": 0.18}, "contact_angle_degrees": 42, "metal_surface_energy_J_per_m2": 2.91, "ceramic_surface_energy_mean_of_both_faces_J_per_m2": 2.6, "first_layer_above_highest_ceramic_atom_angstrom": 1.48, "first_layer_to_nearest_ceramic_atom": {"Ir–Ti": {"least_angstrom": 2.3, "mean_angstrom": 2.55, "film_atoms": 19, "film_atoms_near_the_least": 15, "near_means_within_angstrom": 0.35}, "Ir–Si": {"least_angstrom": 2.36, "mean_angstrom": 2.95, "film_atoms": 19, "film_atoms_near_the_least": 8, "near_means_within_angstrom": 0.35}}, "in_the_top_angstrom_of_a_cell_of_the_bare_face": "5 Ti and 2 Si", "area_angstrom2": 122.1, "film_principal_strains": [0.0626, -0.0504], "angle_as_laid_between_film_shortest_in_plane_bond_and_face_shortest_repeat_degrees": 17.5, "k_mesh": [4, 2, 1], "crystals": ["Ti₅Si₃ is indexed in P63/mcm, with a = 7.432 Å, c = 5.100 Å, as DFT relaxed it. It started from the Crystallography Open Database's entry 1541130, which PET-MAD relaxed first."], "structure_relaxed_by_PET_MAD": {"cell_angstrom": [[3.064, -6.771, 0.0], [14.963, 6.771, 0.0], [0.0, 0.0, 30.507]], "elements": ["Ti", "Ti", "Ti", "Ti", "Si", "Si", "Ti", "Ti", "Ti", "Ti", "Si", "Si", "Ti", "Ti", "Si", "Si", "Ti", "Ti", "Ti", "Ti", "Si", "Si", "Ti", "Ti", "Ti", "Ti", "Si", "Si", "Ti", "Ti", "Si", "Si", "Ti", "Ti", "Ti", "Ti", "Si", "Si", "Ti", "Ti", "Ti", "Ti", "Si", "Si", "Ti", "Ti", "Si", "Si", "Ti", "Ti", "Ti", "Ti", "Si", "Si", "Ti", "Ti", "Ti", "Ti", "Si", "Si", "Ti", "Ti", "Si", "Si", "Ti", "Ti", "Ti", "Ti", "Si", "Si", "Ti", "Ti", "Ti", "Ti", "Si", "Si", "Ti", "Ti", "Si", "Si", "Ti", "Ti", "Ti", "Ti", "Si", "Si", "Ti", "Ti", "Ti", "Ti", "Si", "Si", "Ti", "Ti", "Si", "Si", "Ir", "Ir", "Ir", "Ir", "Ir", "Ir", "Ir", "Ir", "Ir", "Ir", "Ir", "Ir", "Ir", "Ir", "Ir", "Ir", "Ir", "Ir", "Ir", "Ir", "Ir", "Ir", "Ir", "Ir", "Ir", "Ir", "Ir", "Ir", "Ir", "Ir", "Ir", "Ir", "Ir", "Ir", "Ir", "Ir", "Ir", "Ir", "Ir", "Ir", "Ir", "Ir", "Ir", "Ir", "Ir", "Ir", "Ir", "Ir", "Ir", "Ir", "Ir", "Ir", "Ir", "Ir", "Ir", "Ir", "Ir", "Ir", "Ir", "Ir", "Ir", "Ir", "Ir", "Ir", "Ir", "Ir", "Ir", "Ir", "Ir", "Ir", "Ir", "Ir", "Ir", "Ir", "Ir", "Ir"], "positions_angstrom": [[11.354, 4.264, 16.666], [5.495, -2.76, 16.65], [15.794, 4.014, 16.694], [10.358, -2.598, 16.448], [14.281, -0.017, 16.054], [5.185, -0.286, 16.199], [16.819, -0.509, 16.285], [7.889, -0.48, 16.335], [9.275, 2.185, 15.84], [3.277, -4.647, 15.894], [10.376, -0.161, 15.816], [1.441, -0.258, 16.015], [12.238, 1.572, 15.525], [6.458, -5.266, 15.93], [13.608, 3.751, 15.427], [7.845, -3.074, 15.521], [12.349, -1.464, 14.763], [3.292, -1.641, 14.873], [15.329, 1.897, 14.787], [6.311, 1.743, 14.948], [10.816, 3.346, 14.166], [4.914, -3.521, 14.225], [12.283, 5.574, 14.128], [6.387, -1.294, 14.206], [15.285, 4.892, 13.877], [9.347, -1.891, 13.826], [17.272, 0.534, 13.841], [8.244, 0.521, 13.88], [10.823, 0.837, 13.475], [1.857, 0.765, 13.624], [13.424, 0.454, 13.406], [4.433, 0.382, 13.562], [8.486, 2.867, 12.865], [2.607, -3.922, 12.842], [13.082, 2.898, 12.842], [7.189, -3.921, 12.928], [11.281, -1.431, 12.244], [2.279, -1.445, 12.294], [13.877, -1.825, 12.138], [4.86, -1.849, 12.186], [15.364, 0.851, 11.823], [6.332, 0.837, 11.867], [13.409, 5.202, 11.823], [7.446, -1.601, 11.842], [9.35, 0.174, 11.509], [0.376, 0.176, 11.52], [10.742, 2.41, 11.42], [4.837, -4.38, 11.477], [15.363, 3.892, 10.842], [9.413, -2.878, 10.842], [12.389, 0.508, 10.842], [3.375, 0.508, 10.842], [16.982, 1.991, 10.234], [7.968, 1.991, 10.234], [12.412, -2.539, 10.189], [3.399, -2.539, 10.189], [12.416, 3.558, 9.853], [6.466, -3.212, 9.853], [14.334, -0.794, 9.799], [5.32, -0.794, 9.799], [13.876, 6.239, 9.484], [7.926, -0.532, 9.484], [10.522, -0.913, 9.426], [1.508, -0.913, 9.426], [14.673, 1.546, 8.8], [5.66, 1.546, 8.8], [10.206, 1.57, 8.846], [4.256, -5.201, 8.846], [14.302, 3.977, 8.15], [8.352, -2.794, 8.15], [10.954, -3.182, 8.166], [1.94, -3.182, 8.166], [12.413, -0.475, 7.784], [3.4, -0.475, 7.784], [10.524, 3.932, 7.892], [4.575, -2.839, 7.892], [15.479, -1.081, 7.456], [6.465, -1.081, 7.456], [16.929, 1.095, 7.441], [7.916, 1.095, 7.441], [12.43, 2.54, 6.953], [6.48, -4.231, 6.953], [9.557, -0.859, 6.923], [0.543, -0.859, 6.923], [14.038, 0.689, 6.247], [5.025, 0.689, 6.247], [15.476, 2.793, 6.05], [6.462, 2.793, 6.05], [9.657, 2.32, 6.084], [3.708, -4.45, 6.084], [11.524, -2.214, 5.814], [2.51, -2.214, 5.814], [10.97, 4.899, 5.5], [5.021, -1.872, 5.5], [13.635, 4.437, 5.65], [7.685, -2.334, 5.65], [9.921, -0.743, 18.3], [11.23, -5.478, 18.236], [9.311, -3.371, 18.452], [12.36, -0.484, 17.35], [10.818, 1.665, 17.772], [12.065, -3.008, 18.237], [14.957, -0.396, 18.328], [13.82, 2.03, 17.4], [14.48, -3.003, 18.998], [16.47, 1.75, 17.668], [16.809, -2.255, 18.184], [18.989, 2.591, 18.307], [17.081, 4.578, 18.531], [18.357, -0.062, 18.238], [21.788, 2.831, 18.346], [19.56, 5.259, 18.466], [20.87, 0.356, 18.162], [22.226, 5.422, 18.483], [23.572, 0.914, 18.17], [10.506, -2.309, 20.568], [8.622, -0.213, 20.593], [9.874, -4.895, 20.604], [13.054, -1.842, 20.647], [11.303, 0.207, 20.567], [12.595, -4.47, 20.499], [15.871, -1.674, 20.662], [14.121, 0.473, 20.651], [12.655, 2.468, 20.632], [16.764, 0.726, 20.342], [15.115, 2.798, 19.83], [19.407, 1.103, 20.598], [17.573, 3.193, 20.66], [18.528, -1.423, 20.589], [22.11, 1.475, 20.623], [20.207, 3.608, 20.571], [21.225, -0.98, 20.715], [22.843, 4.001, 20.673], [20.862, 6.184, 20.64], [10.977, -3.922, 22.794], [9.06, -1.784, 22.794], [7.144, 0.354, 22.794], [13.662, -3.566, 22.794], [11.746, -1.428, 22.794], [9.829, 0.711, 22.794], [16.347, -3.209, 22.794], [14.431, -1.071, 22.794], [12.514, 1.067, 22.794], [17.116, -0.715, 22.794], [15.2, 1.423, 22.794], [19.801, -0.358, 22.794], [17.885, 1.78, 22.794], [15.968, 3.918, 22.794], [22.486, -0.002, 22.794], [20.57, 2.136, 22.794], [18.653, 4.274, 22.794], [23.255, 2.492, 22.794], [21.339, 4.631, 22.794], [10.212, -0.834, 25.007], [11.359, -5.466, 25.007], [9.443, -3.328, 25.007], [12.897, -0.477, 25.007], [10.98, 1.661, 25.007], [12.128, -2.972, 25.007], [15.582, -0.121, 25.007], [13.666, 2.017, 25.007], [14.813, -2.615, 25.007], [16.351, 2.374, 25.007], [17.498, -2.259, 25.007], [19.036, 2.73, 25.007], [17.12, 4.868, 25.007], [18.267, 0.236, 25.007], [21.721, 3.086, 25.007], [19.805, 5.225, 25.007], [20.952, 0.592, 25.007], [22.49, 5.581, 25.007], [23.637, 0.948, 25.007]]}, "structure_relaxed_by_DFT": {"cell_angstrom": [[3.064, -6.771, 0.0], [14.963, 6.771, 0.0], [0.0, 0.0, 30.507]], "elements": ["Ti", "Ti", "Ti", "Ti", "Si", "Si", "Ti", "Ti", "Ti", "Ti", "Si", "Si", "Ti", "Ti", "Si", "Si", "Ti", "Ti", "Ti", "Ti", "Si", "Si", "Ti", "Ti", "Ti", "Ti", "Si", "Si", "Ti", "Ti", "Si", "Si", "Ti", "Ti", "Ti", "Ti", "Si", "Si", "Ti", "Ti", "Ti", "Ti", "Si", "Si", "Ti", "Ti", "Si", "Si", "Ti", "Ti", "Ti", "Ti", "Si", "Si", "Ti", "Ti", "Ti", "Ti", "Si", "Si", "Ti", "Ti", "Si", "Si", "Ti", "Ti", "Ti", "Ti", "Si", "Si", "Ti", "Ti", "Ti", "Ti", "Si", "Si", "Ti", "Ti", "Si", "Si", "Ti", "Ti", "Ti", "Ti", "Si", "Si", "Ti", "Ti", "Ti", "Ti", "Si", "Si", "Ti", "Ti", "Si", "Si", "Ir", "Ir", "Ir", "Ir", "Ir", "Ir", "Ir", "Ir", "Ir", "Ir", "Ir", "Ir", "Ir", "Ir", "Ir", "Ir", "Ir", "Ir", "Ir", "Ir", "Ir", "Ir", "Ir", "Ir", "Ir", "Ir", "Ir", "Ir", "Ir", "Ir", "Ir", "Ir", "Ir", "Ir", "Ir", "Ir", "Ir", "Ir", "Ir", "Ir", "Ir", "Ir", "Ir", "Ir", "Ir", "Ir", "Ir", "Ir", "Ir", "Ir", "Ir", "Ir", "Ir", "Ir", "Ir", "Ir", "Ir", "Ir", "Ir", "Ir", "Ir", "Ir", "Ir", "Ir", "Ir", "Ir", "Ir", "Ir", "Ir", "Ir", "Ir", "Ir", "Ir", "Ir", "Ir", "Ir"], "positions_angstrom": [[11.289, 4.218, 16.622], [5.433, -2.813, 16.534], [15.779, 3.929, 16.644], [10.407, -2.658, 16.373], [14.251, -0.059, 16.031], [5.159, -0.335, 16.215], [16.82, -0.542, 16.217], [7.94, -0.548, 16.26], [9.3, 2.116, 15.8], [3.256, -4.712, 15.82], [10.409, -0.207, 15.791], [1.48, -0.31, 16.113], [12.22, 1.559, 15.504], [6.437, -5.291, 15.878], [13.565, 3.745, 15.42], [7.871, -3.117, 15.545], [12.36, -1.49, 14.713], [3.28, -1.672, 14.829], [15.294, 1.859, 14.759], [6.35, 1.672, 15.115], [10.822, 3.319, 14.126], [4.874, -3.564, 14.14], [12.249, 5.573, 14.1], [6.39, -1.34, 14.212], [15.277, 4.854, 13.861], [9.35, -1.93, 13.805], [17.245, 0.503, 13.791], [8.233, 0.503, 13.848], [10.817, 0.82, 13.455], [1.846, 0.707, 13.653], [13.42, 0.45, 13.392], [4.456, 0.378, 13.597], [8.462, 2.855, 12.849], [2.583, -3.938, 12.805], [13.079, 2.882, 12.801], [7.185, -3.935, 12.927], [11.269, -1.445, 12.22], [2.271, -1.459, 12.281], [13.869, -1.839, 12.12], [4.86, -1.834, 12.183], [15.359, 0.842, 11.808], [6.33, 0.84, 11.865], [13.414, 5.202, 11.822], [7.448, -1.608, 11.844], [9.339, 0.172, 11.495], [0.378, 0.177, 11.508], [10.739, 2.404, 11.419], [4.858, -4.379, 11.517], [15.363, 3.892, 10.842], [9.413, -2.878, 10.842], [12.389, 0.508, 10.842], [3.375, 0.508, 10.842], [16.982, 1.991, 10.234], [7.968, 1.991, 10.234], [12.412, -2.539, 10.189], [3.399, -2.539, 10.189], [12.416, 3.558, 9.853], [6.466, -3.212, 9.853], [14.334, -0.794, 9.799], [5.32, -0.794, 9.799], [13.876, 6.239, 9.484], [7.926, -0.532, 9.484], [10.522, -0.913, 9.426], [1.508, -0.913, 9.426], [14.673, 1.546, 8.8], [5.66, 1.546, 8.8], [10.206, 1.57, 8.846], [4.256, -5.201, 8.846], [14.302, 3.977, 8.15], [8.352, -2.794, 8.15], [10.954, -3.182, 8.166], [1.94, -3.182, 8.166], [12.413, -0.475, 7.784], [3.4, -0.475, 7.784], [10.524, 3.932, 7.892], [4.575, -2.839, 7.892], [15.479, -1.081, 7.456], [6.465, -1.081, 7.456], [16.929, 1.095, 7.441], [7.916, 1.095, 7.441], [12.43, 2.54, 6.953], [6.48, -4.231, 6.953], [9.557, -0.859, 6.923], [0.543, -0.859, 6.923], [14.038, 0.689, 6.247], [5.025, 0.689, 6.247], [15.476, 2.793, 6.05], [6.462, 2.793, 6.05], [9.657, 2.32, 6.084], [3.708, -4.45, 6.084], [11.524, -2.214, 5.814], [2.51, -2.214, 5.814], [10.97, 4.899, 5.5], [5.021, -1.872, 5.5], [13.635, 4.437, 5.65], [7.685, -2.334, 5.65], [9.842, -0.669, 18.205], [11.064, -5.392, 17.966], [9.23, -3.295, 18.322], [12.318, -0.572, 17.328], [10.871, 1.673, 17.771], [12.072, -3.046, 18.196], [14.93, -0.45, 18.27], [13.835, 1.974, 17.353], [14.441, -2.993, 19.011], [16.424, 1.686, 17.537], [16.751, -2.302, 18.074], [18.906, 2.6, 18.2], [17.045, 4.627, 18.433], [18.274, -0.095, 18.253], [21.696, 2.904, 18.279], [19.538, 5.271, 18.364], [20.798, 0.4, 18.166], [22.179, 5.475, 18.406], [23.451, 0.98, 18.154], [10.426, -2.207, 20.445], [8.559, -0.156, 20.488], [9.783, -4.809, 20.484], [12.929, -1.74, 20.477], [11.196, 0.32, 20.427], [12.463, -4.401, 20.438], [15.934, -1.681, 20.561], [14.137, 0.477, 20.547], [12.73, 2.483, 20.53], [16.752, 0.758, 20.351], [15.16, 2.81, 19.72], [19.384, 1.143, 20.485], [17.578, 3.235, 20.552], [18.544, -1.405, 20.538], [22.065, 1.506, 20.519], [20.161, 3.663, 20.494], [21.221, -0.952, 20.606], [22.796, 4.045, 20.566], [20.83, 6.23, 20.539], [10.953, -3.896, 22.69], [9.036, -1.758, 22.69], [7.12, 0.381, 22.69], [13.638, -3.539, 22.69], [11.721, -1.401, 22.69], [9.805, 0.737, 22.69], [16.323, -3.183, 22.69], [14.406, -1.045, 22.69], [12.49, 1.093, 22.69], [17.092, -0.688, 22.69], [15.175, 1.45, 22.69], [19.777, -0.332, 22.69], [17.86, 1.806, 22.69], [15.944, 3.944, 22.69], [22.462, 0.024, 22.69], [20.546, 2.162, 22.69], [18.629, 4.3, 22.69], [23.231, 2.519, 22.69], [21.314, 4.657, 22.69], [10.188, -0.807, 24.903], [11.335, -5.44, 24.903], [9.419, -3.302, 24.903], [12.873, -0.451, 24.903], [10.956, 1.687, 24.903], [12.104, -2.945, 24.903], [15.558, -0.094, 24.903], [13.642, 2.044, 24.903], [14.789, -2.589, 24.903], [16.327, 2.4, 24.903], [17.474, -2.233, 24.903], [19.012, 2.756, 24.903], [17.096, 4.894, 24.903], [18.243, 0.262, 24.903], [21.697, 3.113, 24.903], [19.781, 5.251, 24.903], [20.928, 0.618, 24.903], [22.466, 5.607, 24.903], [23.613, 0.974, 24.903]]}, "notes_on_the_results": {"warnings": ["By PET-MAD's energies of known phases, these two would react, by 0.52 eV an atom. This is their contact before any new phase has grown."]}, "run_times": ["search of a film's placings with PET-MAD (172 atoms): 272 s on 16 vCPUs (Intel Xeon).", "r²SCAN+rVV10 relaxation of a slab, 6 runs (76 to 172 atoms): 35 to 1,882 s each on 16 vCPUs (AMD EPYC, Intel Xeon)."]}